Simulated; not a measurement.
{"material": "amorphous Ta₇₁Ge₅Te₂₄ oxide", "nominal_atomic_percent": {"Ge": 1.49, "O": 70.19, "Ta": 21.16, "Te": 7.15}, "how_its_cells_were_made": "The learned potential PET-MAD-S 1.6 cooled 6 melts of about 100 atoms (starting temperature 4200 to 4300 K) at 91 to 94 K/ps, with its pressure corrected to DFT's, to 45% of their starting temperature, and then to 300 K in a few ps. VASP, in r²SCAN+rVV10 without spin, then relaxed each glass's atoms and volume at 0 K. Springs kept the hot anions from pairing. So fast a quench leaves more disorder than a real glass has, and the composition may really crystallise or unmix.", "cell": "Number 3 of 6. One cell's values scatter about the glass's.", "atoms_in_the_cell": {"Ge": 2, "O": 68, "Ta": 20, "Te": 7}, "structure": {"method": "A learned potential's quench, last relaxed in r²SCAN+rVV10 by our DFT code.", "cubic_cell_side_angstrom": 11.38, "positions_angstrom": {"Ge": [[2.47, 10.31, 8.37], [10.2, 2.45, 7.33]], "O": [[3.1, 10.81, 1.45], [5.22, 1.56, 7.76], [3.95, 5.97, 0.15], [2.98, 1.99, 0.09], [9.24, 2.24, 8.84], [6.63, 9.05, 8.59], [8.03, 10.02, 0.84], [9.85, 3.51, 0.95], [1.43, 3.58, 1.48], [6.99, 7.27, 3.63], [5.02, 4.55, 9.35], [9.34, 0.99, 0.03], [5.88, 7.01, 10.26], [3.32, 6.85, 9.15], [1.46, 5.39, 10.21], [7.37, 1.38, 1.4], [3.02, 7.95, 1.47], [6.72, 1.55, 10.0], [9.43, 3.2, 6.0], [8.04, 0.58, 3.9], [2.57, 11.22, 9.88], [9.5, 7.6, 9.78], [2.28, 4.95, 7.5], [9.23, 9.08, 3.14], [4.83, 3.6, 0.4], [7.77, 9.64, 6.01], [5.88, 8.45, 1.49], [5.09, 2.99, 2.79], [4.9, 4.16, 6.66], [8.38, 10.94, 9.66], [7.89, 3.11, 3.02], [0.42, 1.62, 10.25], [2.8, 2.36, 7.3], [3.35, 4.94, 2.61], [0.07, 6.88, 8.07], [3.12, 3.35, 4.99], [11.0, 10.4, 9.93], [5.14, 6.9, 7.47], [5.25, 0.36, 2.93], [0.52, 4.84, 5.57], [1.98, 11.27, 6.99], [5.61, 10.72, 0.08], [8.76, 5.56, 3.04], [4.49, 6.93, 3.64], [10.13, 4.98, 9.41], [10.32, 10.72, 5.19], [6.11, 2.17, 5.19], [1.47, 6.17, 1.31], [11.34, 5.83, 3.31], [8.36, 7.21, 0.79], [1.61, 10.96, 4.26], [3.81, 8.69, 10.7], [7.63, 0.55, 7.38], [3.9, 0.66, 5.18], [7.55, 4.95, 10.58], [10.77, 0.75, 7.53], [2.86, 1.7, 2.75], [9.71, 9.36, 7.89], [6.8, 9.66, 3.54], [0.25, 3.39, 7.81], [10.56, 5.84, 0.47], [4.11, 9.48, 3.29], [0.9, 8.1, 10.58], [6.36, 5.5, 1.58], [0.64, 1.95, 5.46], [1.23, 9.13, 8.09], [4.02, 9.6, 8.16], [10.61, 3.5, 3.37]], "Ta": [[4.38, 2.24, 6.16], [11.35, 4.69, 1.76], [8.01, 10.07, 7.9], [3.44, 3.24, 1.67], [1.71, 3.44, 6.18], [0.47, 5.2, 8.67], [4.18, 5.32, 7.92], [0.58, 0.13, 5.78], [4.96, 8.08, 9.02], [6.38, 1.78, 3.38], [3.35, 0.05, 3.44], [9.12, 6.03, 10.72], [7.79, 8.52, 1.93], [8.59, 10.29, 4.45], [10.22, 0.72, 9.76], [2.44, 6.96, 11.03], [7.32, 0.17, 11.27], [11.11, 8.57, 9.14], [4.39, 9.46, 0.98], [5.68, 5.19, 11.15]], "Te": [[2.61, 6.66, 2.9], [10.2, 4.89, 4.65], [5.45, 8.46, 4.32], [6.95, 5.3, 3.32], [1.73, 0.64, 11.37], [6.97, 2.14, 8.24], [9.25, 2.12, 2.04]]}}, "density": {"method": "The volume that VASP's r²SCAN+rVV10 gave after the learned potential's quench.", "known_error": "It was 4% from the measured density (root mean square) in 45 oxide glasses and dense films.", "g_per_cm3": 6.47}, "thermal_conductivity": {"method": "Calculated by the harmonic theory of Allen and Feldman, in r²SCAN+rVV10 without spin, by our plane-wave PAW DFT code. That relaxed the cell's atoms again at its volume, to 0.003 eV/Å, and found its force constants by perturbation theory, at 500 eV and Γ. They were interpolated to 4×4×4 wavevectors, with the long-ranged forces of the Born charges. A mode's diffusivity sums its couplings to the others by the heat flux, and we gave that sum's delta function a Gaussian's standard deviation of 1.1 meV, which is four spacings of the lower half of the modes. The modes have Bose–Einstein statistics, and the structure is frozen at every temperature. Anharmonicity, the long free paths of sound waves, any electrons' heat and a film's interfaces are left out.", "known_error": "It usually reads low, and it failed its check on films. For about 55 bulk oxide glasses at room temperature, it gave a median 0.8 of the measured value, and 0.65 to 1.1 for eight in ten. About a quarter of those were measured as diffusivities, which we multiplied by our own heat capacities. For 19 oxide and nitride films the median was 0.8 too, but that range was 0.5 to 1.6, and it predicted the changes between one laboratory's films no better than assuming none. In–Zn and In–Ga–Zn oxides read 0.45 to 0.75, and no oxide of Hf or Zr could be checked. Other temperatures are nearly unchecked, and the cold values can be much lower still, as Si₃N₄'s was at 100 K.", "at_300_k_w_per_m_k": 0.561, "along_x_y_and_z_at_300_k_w_per_m_k": [0.642, 0.537, 0.502], "by_temperature_w_per_m_k": {"100 K": 0.293, "150 K": 0.391, "200 K": 0.464, "250 K": 0.519, "300 K": 0.561, "400 K": 0.616, "500 K": 0.649, "600 K": 0.669}}, "dielectric_response": {"method": "Perturbation theory in r²SCAN+rVV10 by our DFT code, on a shifted 2×2×2 mesh, with the ions' part from the harmonic modes at Γ. One soft mode can dominate that part in a cell.", "known_error": "These weren't themselves checked against measurements. In 356 oxide cells both constants were a median 2% above those of a method in VASP, whose static constant erred by about 25% against measured oxides. That one was 1.6 to 1.8 times too high for five of nine films with much La or Zr, and only 0.4 to 0.6 of the four highest measured constants, those of Nb₂O₅, SrTa₂O₆, LaLuO₃ and a bismuth borate.", "electronic_dielectric_constant": 4.05, "static_dielectric_constant": 21.1, "mean_born_charges_e": {"Ge": 3.81, "O": -2.39, "Ta": 6.2, "Te": 4.39}}, "run_times": ["r²SCAN+rVV10 relaxation, perturbation theory with a field and Allen–Feldman sums in our DFT code (97 atoms): 677 s on 16 vCPUs (AMD EPYC)."]}